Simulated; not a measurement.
{"fragment": "Co(iPr-amd)", "formula": "CoC8H17N2", "abbreviations": {"iPr-amd": "N,N'-diisopropylacetamidinate, C8H17N2"}, "face": "Co(0001)", "about": "Part of a network of reactions for the thermal atomic layer deposition of Co on itself. The slab was cut from the crystal at rev-vdW-DF2's lattice (a = 2.478, c = 4.003 Å), and is 6.0 Å thick, with its lowest 50% of atoms held. It's a magnet in rev-vdW-DF2, with up to 1.7 μB on an atom, and the learned potentials that proposed its structures take no spin. In rev-vdW-DF2's tests of this slab with Cl, CO and an adatom, a finer k-mesh than the energies' moved an energy of adsorption by up to 0.02 eV (1.2%), a wider cell (where the site was the same) by 0.01 eV (0.7%), and more held layers by 0.02 eV (0.9%), where the percentages are of those energies' mean size. r²SCAN+rVV10 makes the clean slab a stronger magnet than rev-vdW-DF2 does (1.80 μB an atom against 1.67), and can stand apart on it: counted from CH₄ and H₂, it puts a C atom 0.67 eV higher, against at most 0.13 on the pure metals without spin.", "method": "Plane-wave PAW DFT. rev-vdW-DF2 made the structures and vibrations, from starts that learned potentials proposed, and r²SCAN+rVV10, optB88-vdW and RPBE are single points on those structures. optB88-vdW is close kin to rev-vdW-DF2, so their agreement shows little, and RPBE has no dispersion, so it binds large fragments too weakly. A star marks what is adsorbed. Each fragment is alone in its cell on a clean face, where a film that grows is crowded and rough. Energies are electronic, with no zero-point energy unless they say so. The slab is Co100, with its lowest 50 atoms held, in a cell of 1.33 nm² by 25 Å, with a dipole correction. Its k-mesh is 2×2 shifted for structures and 2×2 shifted for energies, which are extrapolated from a Gaussian smearing of 0.2 eV. Each energy had a search for lower electronic states. rev-vdW-DF2's also tested for a magnet, and the other methods have spin only where it found one. Free molecules and solids were relaxed in rev-vdW-DF2 too, in cells and meshes of their own, and each method has one cutoff for them and the slab. Atoms count as bonded within 1.22 times the sum of their covalent radii plus 0.1 Å, and hollows of different stacking aren't told apart. Wavenumbers are with the slab held still, so by the reduced mass the stretch of a bond to one of its atoms is too low, by up to about half where that atom is much the lighter.", "search": "The learned potential PET-MAD relaxed 112 starts, which were made by docking it at random sites. It then tried 96 changes to the lowest. Another learned potential relaxed 144 more starts. DFT relaxed 4 of the proposed structures.", "known_errors": ["Against 9 binding energies of H, O and small molecules on Ru, Rh and Ir, derived from measurements, the mean absolute error was 0.33 eV (29% of the mean size) in rev-vdW-DF2, 0.49 (43%) in r²SCAN+rVV10, 0.33 (29%) in optB88-vdW and 0.29 (25%) in RPBE. In rev-vdW-DF2, all of them were too strong. RPBE's error is mostly that of NH₃ and two alkanes, which it binds too weakly or not at all. In rev-vdW-DF2, 7 differences between them of over 0.2 eV (0.61 on average) were 25% off, and 100% had the right sign. So rev-vdW-DF2 missed our pass mark (0.2 eV and 25%, with differences under 50% off and 85% right in sign). Trends between faces are barely tested. No measured case had a halogen, a precursor or a large ligand, or was on Mo or a compound.", "In all 26 whole reactions that were checked against tabulated enthalpies (of metal halides, carbonyls and RuO₄), all four methods put the way from the gaseous precursor to the film too far uphill, by a mean 1.6 to 1.9 eV a molecule (47% to 57% of the mean size). Their spread doesn't show this error, and how it's shared among the steps is unknown.", "A random 75 early fragments were searched again, about three times as hard and from another seed. In rev-vdW-DF2 that found a state over 0.1 eV lower (3% of a mean formation energy) in 6 of them, by at most 0.8 eV. The larger ones among them had had about 50 to 65 starts on PET-MAD, where later ones have 112."], "first_starts_that_became_something_else_on_PET-MAD": {"Co(CH3CH(CH3)NC(CH3)NC(CH3)CH3)* + H*": 1, "Co(CH3CH(CH3)NC(CH2)NCH(CH3)CH3)* + H*": 1, "Co(CH3CH(CH3)NC)(CH3C(CH3)N)(CH)* + 3 H*": 1, "Co(CH3CH(CH3)NCCH3)(CH3CH(CH3)N)*": 1}, "formation_energy_eV": {"reaction": "Co(solid) + 8 CH4(g) + 2 NH3(g) → Co(iPr-amd)* + 10.5 H2(g)", "rev-vdW-DF2": 6.31, "r²SCAN+rVV10": 6.85, "optB88-vdW": 6.04, "RPBE": 9.87, "range": "3.83 eV, 53% of their mean size (0.81 eV without RPBE)", "signs": "agree"}, "in_rev-vdW-DF2": {"bonded": "Co to 3 Co; N to 2 Co", "bonds_to_the_slab_Å": {"Co1–Co(s)": [2.17, 2.27, 2.5], "N18–Co(s)": [2.03, 2.05]}, "own_bonds_Å": {"C2–C6": 1.51, "Co1–N7": 1.96, "C6–N7": 1.31, "N7–C8": 1.48, "C8–C10": 1.53, "C8–C14": 1.53, "C6–N18": 1.42, "N18–C19": 1.51, "C19–C21": 1.53, "C19–C25": 1.53}, "bader_charge_e": -0.16, "bader_charges_e": {"Co1": 0.31, "C2": 0.01, "C6": 0.93, "N7": -1.13, "C8": 0.33, "C10": 0.01, "C14": 0.01, "N18": -1.02, "C19": 0.3, "C21": 0.01, "C25": 0.01}, "work_function_eV": {"clean": 5.22, "with_it": 3.8}, "d_band_centre_of_the_bonded_atoms_when_clean_eV": -1.39, "moment_of_the_cell_μB": {"clean": 165.6, "with_it": 166.89}, "largest_move_of_a_slab_atom_Å": 0.19, "wavenumbers_cm-1": "58 61 75 80 99 109 115 132 146 172 178 206 212 221 228 241 263 268 284 307 326 373 389 423 463 516 531 603 655 757 810 865 873 885 904 918 926 945 997 1012 1084 1088 1104 1111 1131 1148 1193 1203 1293 1317 1338 1341 1348 1358 1365 1371 1404 1415 1422 1423 1424 1432 1438 1442 1446 1450 1496 2615 2900 2915 2920 2925 2927 2929 2983 2987 2989 2990 2998 3004 3007 3010 3019 3057", "poses_and_their_eV_above_it_on_the_structures_mesh": [["Co to 3 Co; N to 2 Co", 0.0], ["Co to 3 Co; N to 2 Co", 0.04], ["Co to 3 Co; C to 1 Co; N to 1 Co; N to 2 Co", 0.39]], "structure_Å": "Co1 0.00 0.00 1.74; C2 2.28 3.23 3.42; H3 3.27 2.77 3.33; H4 2.33 4.24 2.99; H5 2.05 3.32 4.50; C6 1.24 2.41 2.71; N7 1.08 1.13 2.93; C8 1.90 0.43 3.95; H9 2.12 1.14 4.76; C10 3.21 -0.10 3.38; H11 3.81 0.69 2.90; H12 3.81 -0.56 4.17; H13 3.01 -0.87 2.61; C14 1.04 -0.71 4.51; H15 0.10 -0.33 4.94; H16 0.80 -1.44 3.72; H17 1.59 -1.25 5.29; N18 0.35 3.06 1.81; C19 -0.74 3.76 2.59; H20 -1.49 4.11 1.82; C21 -1.53 2.82 3.50; H22 -2.42 3.34 3.88; H23 -0.93 2.48 4.36; H24 -1.88 1.93 2.94; C25 -0.30 5.02 3.32; H26 0.26 4.80 4.24; H27 0.31 5.66 2.67; H28 -1.20 5.59 3.61; Co(s) -1.46 -0.21 0.01; Co(s) 1.19 -0.23 -0.07; Co(s) -0.17 1.95 0.19; Co(s) 1.08 4.03 0.16"}, "run_times": ["a search for a fragment's poses with the learned potential PET-MAD (128 atoms): 1,479 s on 16 vCPUs (Intel Xeon).", "relaxations with a learned potential, and not DFT (128 atoms): 18 s on one shared H100.", "rev-vdW-DF2 relaxation of a slab, 5 runs (100 to 128 atoms): 225 to 1,225 s each on 16 vCPUs (AMD EPYC).", "rev-vdW-DF2 single point on a slab, with a search for lower electronic states, 3 runs (100 to 128 atoms): 364 to 685 s each on 16 vCPUs (AMD EPYC, Intel Xeon).", "r²SCAN+rVV10 single point on a slab, with a search for lower electronic states, 2 runs (100 to 128 atoms): 821 to 836 s each on 16 vCPUs (AMD EPYC, Intel Xeon).", "optB88-vdW single point on a slab, with a search for lower electronic states, 2 runs (100 to 128 atoms): 289 to 368 s each on 16 vCPUs (AMD EPYC).", "RPBE single point on a slab, with a search for lower electronic states, 2 runs (100 to 128 atoms): 297 to 486 s each on 16 vCPUs (AMD EPYC, Intel Xeon).", "rev-vdW-DF2 force constants of an adsorbate by finite differences in the DFT code, 5 runs (128 atoms): 1,878 to 3,522 s each on 16 vCPUs (AMD EPYC, Intel Xeon)."]}